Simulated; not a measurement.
{"formula": "Rb2KHg2Cl7", "space_group": "I4/mmm", "property": "band gap", "method": {"name": "HSE06, without phonons or spin–orbit coupling, but for the values that name the coupling", "program": "dft", "known_error": "In our tests on 150 semiconductors to which it gave 1 to 4 eV, HSE06 missed the measured gap by 0.3 eV on average, and was up to about 1 eV too narrow in ionic ones."}, "notes": ["The change that spin–orbit coupling makes to the gap is from HSE06 made self-consistent with it.", "In our tests on 16 gaps under 4 eV, HSE06 with the coupling was 0.2 eV narrower than measured on average, and it can be 1 eV narrower in an ionic crystal.", "Coordinates of k are in the reciprocal axes of the conventional cell."], "values": {"band_gap_eV": 1.63, "gap_type": "indirect", "valence_top_at": "zone-boundary point k = (0.5, 0.5, 0)", "conduction_bottom_at": "Γ", "least_direct_gap_eV": 2.99, "least_direct_gap_at": "Γ", "band_gap_with_spin_orbit_eV": 1.57, "least_direct_gap_with_spin_orbit_eV": 2.94}, "structure": {"cell": {"a": 5.263, "c": 26.087}, "sites": [["Rb", "4e", 0, 0, 0.1766], ["K", "2a", 0, 0, 0], ["Hg", "4e", 0, 0, 0.3984], ["Cl", "2b", 0, 0, 0.5], ["Cl", "4e", 0, 0, 0.3], ["Cl", "8g", 0, 0.5, 0.0931]], "relaxed_in": "r²SCAN+rVV10", "starting_structure": "a calculated one from the Alexandria database"}, "ground_state": {"method": "r²SCAN+rVV10", "program": "dft", "energy_above_hull_meV_per_atom": 47, "band_gap_eV": 0.95, "band_gap_with_spin_orbit_eV": 0.89, "magnetic_order": "none"}, "run_times": {"this_property": ["HSE06 single point with band energies, 2 runs (12 atoms): 13 s (49 k-points, bands at 5 k-points) and 16 s (25 k-points, bands at 1 k-point) on 16 vCPUs.", "HSE06+SOC single point with band energies (12 atoms, 25 k-points, bands at 1 k-point): 52 s on 32 vCPUs (Intel Xeon).", "Together these used 35 vCPU-minutes."]}}